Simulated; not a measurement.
{"material": "amorphous Si₉₂Al₈ oxynitride with 74% N", "family": "silicate glasses and oxynitrides", "design": {"base": "Si", "second": "Al", "second_percent": 8, "third": null, "third_percent": 0, "fourth": null, "fourth_percent": 0, "nitrogen": 74}, "nominal_atomic_percent": {"Al": 3.29, "N": 43.56, "O": 15.3, "Si": 37.85}, "method": "One cell of this glass, which learned potentials quenched from the melt and DFT then relaxed. One cell's values scatter about the glass's. Springs kept the hot anions from pairing. So fast a quench leaves more disorder than a real glass has, and the composition may really crystallise or unmix. VASP then calculated the cells in r²SCAN+rVV10 at one k-point, without spin. A cell counts as relaxed if no force is over 0.15 eV/Å. A learned potential proposes how the ions follow a strain or a field, and directions in which it slides are pinned. That can leave one cell's modulus a fifth too high. The moduli are Voigt's averages, an upper bound. Neighbours are counted within 1.32 times the cation's usual distance to its three nearest anions, and their means are over the cations. The mean bond length averages each kind of bond's median. The formation energy is from the elements' crystals and molecules, whose runs had their own cutoff and k-meshes, with no correction. The electrons' responses are plain r²SCAN's. The spectrum is of independent electrons on a finer mesh, with the empty bands raised by HSE06's shift. Tauc's line is fitted where α is 30,000 to 200,000 per cm, and no gap is given where it ends well below the cells' lowest transitions. The index is at 633 nm, from ε∞ in a finite field, with that spectrum's dispersion.", "check_against_measurements": {"summary": "Against measurements on dense films and bulk glasses of oxides and oxynitrides, this method's mean error, and its root-mean-square error in a change, were: density 1% low and 5% (45 cases); Young's modulus 18% low and 21% (29 cases); index 1% high and 3% (34 cases); dielectric constant κ 3% low and 37% (76 cases); Tauc gap 13% low and 23% (31 cases, and 1 with no value). Over amorphous materials of all sorts, they were 1% high and 2% for 50 bond lengths, and 1% high and 13% for 53 coordination numbers. No formation energy or thermal conductivity was compared.", "properties": {"density": {"bar": "met", "least_change_taken_as_resolved": "12%"}, "Young's modulus": {"bar": "missed, with an error in a change of 21% (23% among films), against a bar of 11% and 64% for predicting no change", "least_change_taken_as_resolved": "26%"}, "refractive index": {"bar": "missed, with an error in a change of 4.1% among films, against a bar of 3.5% and 19% for predicting no change", "least_change_taken_as_resolved": "7%"}, "dielectric constant κ": {"bar": "missed, with an error in a change of 37% (45% among films), against a bar of 15% and 90% for predicting no change", "least_change_taken_as_resolved": "45%"}, "Tauc gap": {"bar": "missed, with an error in a change of 23%, against a bar of 9% and 39% for predicting no change", "least_change_taken_as_resolved": "26%"}, "mean bond length": {"bar": "missed, with an error in a change of 2.7% among films, against a bar of 2% and 22% for predicting no change", "least_change_taken_as_resolved": "4%"}, "mean coordination number": {"bar": "missed, with an error in a change of 13% (15% among films), against a bar of 10% and 69% for predicting no change", "least_change_taken_as_resolved": "17%"}}}, "atoms_in_the_cell": {"Al": 3, "N": 43, "O": 16, "Si": 38}, "density_g_per_cm3": 2.896, "youngs_modulus_gpa": 194.801, "mean_coordination": 4.073, "mean_bond_length_angstrom": 1.732, "formation_energy_ev_per_atom": -1.507, "static_dielectric_constant": 7.883, "refractive_index": 1.899, "tauc_gap_ev": 5.106, "bulk_modulus_gpa": 137.009, "shear_modulus_gpa": 77.116, "electronic_dielectric_constant": 3.519, "hse06_gap_between_levels_at_gamma_ev": 4.286, "failures": [], "structure_from_the_learned_potential": {"cubic_cell_side_angstrom": 10.505, "positions_angstrom": {"Al": [[9.938, 2.845, 5.329], [5.925, 4.001, 9.241], [1.767, 0.762, 0.35]], "N": [[3.824, 9.982, 8.312], [7.361, 2.049, 0.059], [2.026, 2.045, 4.811], [4.532, 9.276, 5.173], [1.911, 9.7, 3.759], [5.581, 5.944, 1.803], [9.91, 4.056, 4.02], [8.301, 4.484, 1.387], [8.003, 7.504, 1.19], [2.493, 2.393, 0.17], [6.379, 9.815, 0.353], [6.815, 5.678, 9.786], [5.064, 1.762, 9.173], [0.035, 1.668, 0.446], [0.555, 3.254, 6.764], [8.457, 1.71, 2.466], [9.414, 6.419, 5.613], [3.542, 3.789, 2.846], [4.575, 0.814, 0.93], [4.307, 8.123, 0.066], [4.358, 8.717, 2.454], [9.678, 6.214, 2.967], [7.083, 0.021, 4.372], [1.641, 5.605, 4.119], [9.977, 1.091, 4.713], [3.015, 4.279, 6.264], [5.595, 3.629, 5.576], [0.841, 4.309, 1.693], [7.8, 2.554, 5.152], [9.597, 2.768, 8.888], [10.099, 8.113, 7.888], [5.176, 5.067, 7.924], [6.742, 7.719, 5.027], [1.226, 0.444, 9.056], [8.873, 0.461, 8.572], [7.596, 6.456, 7.234], [7.068, 2.98, 7.973], [4.289, 0.853, 3.829], [4.982, 3.667, 0.367], [4.259, 6.312, 5.502], [6.279, 3.311, 2.731], [1.463, 6.734, 6.45], [5.643, 1.037, 6.513]], "O": [[9.863, 5.383, 8.184], [8.841, 8.671, 3.687], [2.961, 1.543, 7.268], [8.942, 9.979, 0.714], [2.417, 7.88, 8.635], [7.262, 5.261, 4.42], [1.936, 1.5, 2.555], [0.031, 0.056, 2.533], [8.308, 9.368, 6.419], [5.248, 7.708, 8.019], [7.891, 8.595, 9.102], [1.584, 9.547, 6.772], [1.12, 4.129, 9.464], [2.957, 6.223, 1.824], [2.071, 9.7, 0.989], [0.18, 8.168, 1.822]], "Si": [[9.494, 0.79, 1.483], [4.291, 7.135, 1.533], [4.555, 0.926, 7.813], [10.404, 5.685, 4.425], [1.28, 8.018, 7.412], [6.742, 3.75, 4.325], [7.803, 8.909, 0.188], [3.63, 9.686, 3.721], [7.195, 5.938, 0.895], [9.73, 4.63, 2.395], [1.02, 0.832, 3.924], [1.107, 3.292, 0.356], [4.625, 4.782, 6.385], [5.124, 7.738, 5.463], [6.572, 2.519, 6.462], [6.262, 6.337, 8.319], [8.346, 1.22, 4.144], [7.805, 9.065, 4.89], [3.154, 2.169, 3.479], [4.094, 2.271, 0.071], [6.047, 0.925, 10.488], [9.358, 6.626, 7.331], [1.163, 9.336, 2.252], [5.456, 0.272, 4.973], [2.132, 2.857, 6.282], [5.016, 4.262, 1.956], [3.957, 8.334, 8.897], [10.283, 1.225, 9.205], [0.061, 3.962, 8.246], [8.847, 9.323, 7.966], [8.088, 2.076, 8.912], [7.562, 2.92, 1.597], [2.498, 5.841, 5.595], [7.704, 6.352, 5.522], [2.251, 0.03, 7.838], [4.757, 9.562, 0.987], [2.21, 4.969, 2.625], [9.239, 7.688, 2.416]]}}, "structure_relaxed_by_dft": {"cubic_cell_side_angstrom": 10.479, "positions_angstrom": {"Al": [[9.914, 2.823, 5.294], [5.912, 3.964, 9.226], [1.795, 0.817, 0.508]], "N": [[3.84, 9.969, 8.282], [7.351, 2.043, 0.051], [2.027, 2.009, 4.771], [4.502, 9.258, 5.226], [1.909, 9.628, 3.755], [5.585, 5.924, 1.789], [9.903, 4.048, 4.003], [8.281, 4.467, 1.366], [7.986, 7.488, 1.166], [2.483, 2.446, 0.153], [6.373, 9.807, 0.39], [6.79, 5.672, 9.762], [5.054, 1.797, 9.134], [0.049, 1.688, 0.48], [0.542, 3.211, 6.735], [8.434, 1.69, 2.46], [9.379, 6.444, 5.571], [3.532, 3.777, 2.837], [4.526, 0.803, 0.889], [4.362, 8.083, 0.007], [4.333, 8.675, 2.421], [9.625, 6.196, 2.955], [7.049, 0.018, 4.364], [1.647, 5.624, 4.097], [9.955, 1.07, 4.695], [2.992, 4.248, 6.237], [5.592, 3.646, 5.572], [0.84, 4.324, 1.674], [7.792, 2.555, 5.128], [9.611, 2.764, 8.908], [10.066, 8.089, 7.894], [5.154, 5.046, 7.92], [6.668, 7.721, 5.086], [1.264, 0.436, 9.114], [8.883, 0.466, 8.544], [7.587, 6.417, 7.199], [7.079, 2.992, 7.952], [4.283, 0.82, 3.798], [4.987, 3.658, 0.371], [4.217, 6.315, 5.551], [6.267, 3.295, 2.725], [1.404, 6.69, 6.45], [5.641, 1.056, 6.495]], "O": [[9.803, 5.34, 8.129], [8.791, 8.647, 3.672], [2.943, 1.533, 7.247], [8.946, 9.949, 0.685], [2.43, 7.855, 8.585], [7.235, 5.268, 4.387], [1.95, 1.455, 2.504], [0.042, 0.027, 2.524], [8.298, 9.358, 6.398], [5.208, 7.71, 7.756], [7.815, 8.591, 9.057], [1.571, 9.535, 6.777], [1.154, 4.179, 9.4], [2.963, 6.198, 1.782], [2.084, 9.659, 0.984], [0.177, 8.123, 1.798]], "Si": [[9.479, 0.783, 1.481], [4.304, 7.107, 1.511], [4.545, 0.95, 7.78], [10.38, 5.693, 4.407], [1.258, 7.995, 7.395], [6.727, 3.752, 4.31], [7.783, 8.894, 0.182], [3.633, 9.61, 3.742], [7.19, 5.92, 0.896], [9.705, 4.621, 2.379], [1.017, 0.781, 3.918], [1.099, 3.338, 0.318], [4.591, 4.78, 6.373], [5.094, 7.754, 5.762], [6.574, 2.533, 6.444], [6.285, 6.271, 8.273], [8.319, 1.193, 4.132], [7.75, 9.029, 4.883], [3.161, 2.14, 3.448], [4.071, 2.288, 0.054], [6.03, 0.932, 10.461], [9.349, 6.607, 7.288], [1.177, 9.265, 2.242], [5.429, 0.265, 4.97], [2.115, 2.827, 6.244], [5.007, 4.251, 1.955], [3.959, 8.327, 8.83], [10.292, 1.209, 9.224], [0.073, 3.948, 8.21], [8.821, 9.304, 7.946], [8.099, 2.084, 8.886], [7.547, 2.903, 1.592], [2.483, 5.833, 5.592], [7.668, 6.366, 5.483], [2.242, 0.025, 7.866], [4.741, 9.538, 0.971], [2.207, 4.965, 2.609], [9.203, 7.669, 2.403]]}}, "run_times": ["melt and quench on the learned potential PET-MAD-S 1.6 (with VASP's single points, to correct its pressure), 6 runs (100 to 102 atoms): 3,693 to 6,710 s each on 4 vCPUs (AMD EPYC, Intel Xeon).", "r²SCAN+rVV10 relaxation in VASP, 6 runs (100 to 102 atoms): 167 to 1,469 s each on 16 vCPUs (AMD EPYC, Intel Xeon).", "r²SCAN response to a field in VASP, 4 runs (100 to 102 atoms): 747 to 1,206 s each on 16 vCPUs (AMD EPYC, Intel Xeon).", "r²SCAN+rVV10 force constants in VASP, 4 runs (100 to 102 atoms): 469 to 713 s each on 16 vCPUs (AMD EPYC).", "r²SCAN+rVV10 elastic constants in VASP, 6 runs (100 to 102 atoms): 567 to 947 s each on 16 vCPUs (AMD EPYC, Intel Xeon).", "HSE06 levels in VASP, 4 runs (100 to 102 atoms): 85 to 125 s each on 16 vCPUs (AMD EPYC, Intel Xeon).", "r²SCAN optical spectrum in VASP, 4 runs (100 to 102 atoms): 426 to 528 s each on 16 vCPUs (AMD EPYC, Intel Xeon)."]}